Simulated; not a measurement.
{"formula": "KAsF6", "space_group": "R-3", "property": "surface energy and band edges", "of": {"face": "(1 0 -1 1)", "termination": "half a plane of K, with F at 0.99 Å beneath it as cut"}, "method": {"name": "r²SCAN on a slab, with HSE06 for the band edges that are marked so", "program": "dft", "known_error": "In our tests on ten faces, ionisation energies were on average 0.4 eV off in HSE06 and 0.8 in r²SCAN, and up to 1.1 and 1.7 too low (MgO), and seven faces' affinities 0.3 and 0.4 eV off on average, and up to 0.9 and 1.2; the surface energy is untested."}, "notes": ["The cut leaves half of one plane on each side, and a face that ends in a whole plane can have very different values.", "The cut breaks 25.8 K–F (2.86 to 2.93 Å) bonds per nm², for the two new faces together.", "The slab is bare and stoichiometric. A learned potential (PET-OMat) chose its cut and starting positions, from which r²SCAN relaxed it, with its middle held. A reconstruction may have been missed.", "The remaining notes are on the crystal's structure and ground state.", "The gap of a halide in r²SCAN is typically 25 to 35% too narrow, by our tests."], "caution": "Some of these results are doubtful; see the notes after them.", "values": {"surface_energy_J_per_m2": 0.25, "ionisation_energy_eV": 8.23, "electron_affinity_eV": 1.68, "ionisation_energy_hse06_eV": 9.44, "electron_affinity_hse06_eV": 1.29, "gap_at_face_eV": 6.55, "tensile_surface_stress_averaged_over_directions_N_per_m": -0.3, "outer_atoms_move_out_from_slab_middle_A": {"K": -0.48}}, "structure": {"cell": {"a": 7.303, "c": 7.17}, "sites": [["K", "3a", 0, 0, 0], ["As", "3b", 0, 0, 0.5], ["F", "18f", 0.0682, 0.2181, 0.6421]], "relaxed_in": "r²SCAN", "starting_structure": "a measured one from the Crystallography Open Database", "slab": {"atoms": 80, "thickness_A": 23.7, "surface_cell": {"a": 6.37, "b": 7.3, "gamma": 90.0}}}, "ground_state": {"method": "r²SCAN", "program": "dft", "energy_above_hull_meV_per_atom": 0, "magnetic_order": "none"}, "notes_on_the_results": {"notes": ["The gap is wider than any in our tests, so the band edges may be off by more than in those."]}, "run_times": {"this_property": ["The learned potential PET-OMat, first guess at the structure, which DFT may not use (8 atoms): 11 s on 4 vCPUs (AMD EPYC).", "The learned potential PET-OMat, screening and relaxations of candidate slabs, 3 runs (at most 128 atoms): from 94 s (1 face) to 4.8 min (13 faces) on 16 vCPUs, summing to 9.2 min.", "r²SCAN relaxation in a fixed cell, 6 runs (cell with vacuum, 5 steps): from 11 s (24 atoms, 12 k-points) to 41 s (96 atoms, 6 k-points) on 16 vCPUs (AMD EPYC), summing to 2.8 min.", "r²SCAN single point, 8 runs (cell with vacuum): from 9 s (24 atoms, 20 k-points) to 39 s (80 atoms, 12 k-points) on 16 vCPUs (AMD EPYC), summing to 2.8 min.", "r²SCAN single point, 4 runs: from 8 s (8 atoms, 108 k-points) to 13 s (16 atoms, 72 k-points) on 4 vCPUs (AMD EPYC), summing to 40 s.", "r²SCAN single point with band energies, 3 runs (cell with vacuum): from 25 s (40 atoms, 20 k-points, bands at 29 k-points) to 79 s (80 atoms, 12 k-points, bands at 20 k-points) on 16 vCPUs (AMD EPYC), summing to 2.8 min.", "r²SCAN single point with band energies, 2 runs (8 atoms, bands at 1 k-point): 4 s (54 k-points) and 5 s (81 k-points) on 4 vCPUs (AMD EPYC).", "HSE06 single point with band energies (8 atoms, 54 k-points, bands at 1 k-point): 8 s on 16 vCPUs (AMD EPYC).", "HSE06 single point, 3 runs (cell with vacuum): from 21 s (24 atoms, 6 k-points) to 84 s (64 atoms, 4 k-points) on 16 vCPUs (AMD EPYC), summing to 2.4 min.", "Together these used 5.5 vCPU-hours.", "These runs were for 3 cuts of its faces together."]}}